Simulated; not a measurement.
{"formula": "MoBr6", "space_group": "R-3", "property": "band gap", "method": {"name": "HSE06, without phonons or spin–orbit coupling, but for the values that name the coupling", "program": "dft", "known_error": ""}, "notes": ["The change that spin–orbit coupling makes to the gap is from HSE06 made self-consistent with it."], "values": {"band_gap_eV": 0.78, "gap_type": "direct", "valence_top_at": "Γ", "conduction_bottom_at": "Γ", "least_direct_gap_eV": 0.78, "band_gap_with_spin_orbit_eV": 0.6, "least_direct_gap_with_spin_orbit_eV": 0.6}, "structure": {"cell": {"a": 6.327, "c": 17.281}, "sites": [["Mo", "3a", 0, 0, 0], ["Br", "18f", 0.0017, 0.3194, 0.082]], "relaxed_in": "r²SCAN+rVV10", "starting_structure": "a calculated one from the Open Quantum Materials Database"}, "ground_state": {"method": "r²SCAN+rVV10", "program": "dft", "energy_above_hull_meV_per_atom": 2, "band_gap_eV": 0.39, "magnetic_order": "none"}, "run_times": {"this_property": ["HSE06 single point with band energies (7 atoms, 98 k-points, bands at 3 k-points): 21 s on 16 vCPUs (Intel Xeon).", "HSE06 single point (7 atoms, 98 k-points): 11 s on 16 vCPUs (Intel Xeon).", "r²SCAN+SOC single point with band energies (7 atoms, 4×4×4 k-mesh, with a search for the band edges over many further k-points): 8 s on 16 vCPUs (Intel Xeon).", "HSE06+SOC single point (7 atoms, 98 k-points): 91 s on 16 vCPUs (Intel Xeon).", "HSE06+SOC single point with band energies (7 atoms, 98 k-points, bands at 3 k-points): 2.7 min on 16 vCPUs (Intel Xeon).", "r²SCAN single point, 2 runs (7 atoms): 5 s (4×4×4 k-mesh) and 11 s (6×6×6 k-mesh) on 4 vCPUs (Intel Xeon).", "r²SCAN single point with band energies (7 atoms, 5×5×5 k-mesh, bands at 145 k-points): 5 s on 16 vCPUs (Intel Xeon).", "r²SCAN single point with band energies (7 atoms, 5×5×5 k-mesh, bands at 3 k-points): 8 s on 4 vCPUs (Intel Xeon).", "Together these used 81 vCPU-minutes."]}}